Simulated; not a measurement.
{"material": "amorphous Si₁O₀.₈N₀.₈ on monolayer WSe₂", "family": "amorphous insulators on monolayer channels", "design": {"channel": "WSe2", "host": "Si", "guest": null, "share": 0.2, "nitrogen": 0.5}, "what": "band alignment of amorphous Si₁O₀.₈N₀.₈ and monolayer WSe₂, as the mean of 16 stacks", "method": "A stack is periodic, with one perfect trigonal prismatic sheet of 12 formula units between the two faces of a film of the insulator. The film was melted and quenched alone by the learned potential PET-MAD, with every mass set to 25 u, and four hydrogens on each face, which extra anions balance (two H₂O in an oxide). Restraints kept it within 21 Å, the anions apart, and each hydrogen on an anion near its face. That potential, with D3's dispersion, laid the sheet on the film and set the stack's height. Then r²SCAN+rVV10 relaxed its atoms for up to about eight steps at Γ, and r²SCAN at one other k-point lined up the sheet and the film's middle by the potentials at their atoms. The insulator's edges are medians over 5 cells of the glass alone, which PET-MAD quenched and r²SCAN relaxed. They are from PBE0 with 1/ε∞ of exact exchange, in one snapshot of PET-MAD's zero-point and 300 K vibrations. The sheet is cut from the 2H crystal, as r²SCAN+rVV10 relaxes that. Its edges are the free sheet's in HSE06, each moved as spin–orbit coupling moves r²SCAN's. The code is our DFT code, but for the crystal, the spin–orbit shifts and the glass's ε∞, which are VASP's. The optical permittivity is from r²SCAN in VASP.", "check_against_measurements": {"summary": "This method failed its check, against 20 barriers for holes by photoemission on MoS₂ and WS₂ of one or more layers. A change of insulator was 1.31 eV off (root mean square), where 0.5 was allowed and predicting no change gives 1.28. The values were 1.0 eV off, and the worst, one each of TiO₂ and ZnO, 2.5 eV. Three changes of channel on silica were 0.95 eV off, against 0.57. Six conduction edges by internal photoemission were from 0.4 eV too low to 1.4 eV too high. These figures are from before hydrogen was tethered to the anions in the melt. The channel's gap, which the barrier for electrons subtracts, is unchecked, as are the density, the permittivity and the bonds.", "properties": {}}, "caveats": ["The barriers rest on the dipoles of the film's faces, which the potential and the assumed amount of hydrogen set, and the standard errors leave that out. The potential feels no long-range field, and nothing keeps a film unpolarised. So a stack's barriers are for the film's middle, between faces whose own can differ by 2 eV. An insulator that is grown on a sheet may meet it quite differently, and its screening of the sheet's gap isn't included.", "A stack has a gap if r²SCAN gives it over 0.3 eV at its one k-point. The others are averaged in, and the mean is unsound if they are the majority.", "By our own rule, a cell is partly crystallised if its cations' strongest Bragg peak is over half a perfect crystal's. Glassy ones have 0.15 to 0.4 of it, and some lie between.", "The hybrid's gaps of these glasses can miss those of real films by about 2 eV either way. Silica's is 9.9 eV against a measured 8.9 (Afanas'ev and Stesmans, 2000).", "The quick quench leaves defects in some films, such as molecules of water, or silicon with under four anions."], "against_photoemission": "This very pair wasn't compared. In the check's SiO₂ on multilayer WSe₂, the insulator's conduction edge over the channel's valence edge is 0.41 eV below one group's measured value. Nitrogen moves the valence edge, and this design may miss by another amount.", "percent_of_stacks_with_a_gap": 50.0, "channel_gap_ev": 1.763, "values": {"electron_barrier_ev": 1.85, "hole_barrier_ev": 2.815, "insulator_gap_ev": 6.428, "density_g_cm3": 2.489, "optical_permittivity": 2.884}, "standard_errors_of_sampling": {"electron_barrier_ev": 0.231, "hole_barrier_ev": 0.248, "insulator_gap_ev": 0.047, "density_g_cm3": 0.036, "optical_permittivity": 0.039}, "standard_deviation_between_stacks_ev": 0.852, "with_the_glass_edges_from": {"r2scan": {"electron_barrier_ev": 0.999, "hole_barrier_ev": 1.16}, "hse06": {"electron_barrier_ev": 1.263, "hole_barrier_ev": 1.843}, "dielectric_dependent_pbe0_at_rest": {"electron_barrier_ev": 1.922, "hole_barrier_ev": 2.734}}, "partly_crystallised_but_counted_with_the_rest": {"stacks": "0 of 16", "cells_of_the_glass": "0 of 5"}, "estimate_for_four_sheets": {"how": "No such stack was calculated. Four free sheets' edges are placed by the potentials at their outermost sheet's atoms, in the monolayer's line-up. They are from a 6×6 k-mesh, which can widen the gap by about 0.1 eV.", "electron_barrier_ev": 1.966, "hole_barrier_ev": 2.872, "channel_gap_ev": 1.59}, "definitions": "The barrier for holes is the channel's valence edge less the insulator's, and that for electrons is the insulator's conduction edge less the channel's. By our own rule, the glass's valence edge passes over one filled level for every 20 anions, which in oxides usually puts it 0.2 to 0.7 eV under the highest, and with nitrogen can put it further. Its conduction edge passes over up to as many empty levels that are spread over fewer than ten atoms.", "run_times": ["r²SCAN and HSE06 on the channel in our DFT code, 2 runs (3 to 12 atoms): 24 to 45 s each on 16 vCPUs (AMD EPYC, Intel Xeon).", "melt, quench and vibrations of the glass with PET-MAD, 6 runs (125 atoms): 1,807 to 3,124 s each on 4 vCPUs (AMD EPYC).", "r²SCAN relaxation of the glass in our DFT code, 5 runs (125 atoms): 89 to 434 s each on 16 vCPUs (AMD EPYC).", "levels of the glass in our DFT code, once with HSE06 and twice with dielectric-dependent PBE0, 5 runs (125 atoms): 281 to 481 s each on 16 vCPUs (AMD EPYC, Intel Xeon).", "r²SCAN relaxation of the glass in our DFT code, with no result: 279 s on 16 vCPUs (AMD EPYC).", "melt and quench of the film with PET-MAD, 16 runs (162 atoms): 1,185 to 2,936 s each on 4 vCPUs (AMD EPYC, Intel Xeon).", "relaxation of the sheet on the film with PET-MAD and D3, 16 runs (198 atoms): 242 to 964 s each on 4 vCPUs (AMD EPYC, Intel Xeon).", "r²SCAN+rVV10 relaxation of the stack in our DFT code, 16 runs (198 atoms): 96 to 207 s each on 16 vCPUs (AMD EPYC, Intel Xeon)."]}